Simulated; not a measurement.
{"formula": "ZnCoF5", "space_group": "C2/c", "property": "relaxed structure and formation energy", "method": {"name": "r²SCAN+U (U = 2.3 eV on Co)", "program": "dft", "known_error": "On oxides and halides with a U in our tests, it missed measured formation enthalpies by 0.03 eV per atom and volumes by 1% on average. Its competing phases and elements may have used any of our builds. Put on one zero, their energies agreed within 0.13 meV per atom in nine of ten, but about one magnetic run in fifty ended in another state."}, "notes": ["A learned potential took the relaxation's first steps, and DFT finished it. No distortion of lower symmetry was looked for, except any that an order of spins or orbitals brings, so the crystal may be unstable against one.", "The hull is built from a list of measured and predicted phases of these elements, in the same method. Most of those were relaxed by a learned potential and then loosely by DFT, which in a few left the potential's cell as it was.", "The energies of the metals with a U, and of O₂, F₂ and Cl₂, each have a shift that is fitted to measured formation enthalpies.", "In our tests on fluorides of Cr and Co, the method favoured the metal's higher valence by about 0.2 eV per metal atom, which bears on the energy above the hull.", "A label such as F1 counts that element's sites, in the structure's order.", "The formation energy is relative to hcp Zn, Co's fitted energy and F₂'s fitted energy.", "The relaxed crystal is itself among the listed phases, one from the Materials Project.", "Its gap is called direct or indirect in the zone of the magnetic cell, which is twice as large as the crystal's primitive cell and folds its bands.", "In our tests on five chlorides and bromides, the gap in r²SCAN with a U was up to 1.5 eV too narrow. We have tested no fluoride, whose gap may be several eV too narrow.", "r²SCAN+U can choose the wrong magnetic order, or give one to a crystal that really has none."], "caution": "Some of these results are doubtful; see the notes after them.", "structure": {"cell": {"a": 8.427, "b": 6.114, "c": 7.343, "beta": 116.22}, "sites": [["Zn", "4e", 0, 0.4689, 0.25], ["Co", "4a", 0, 0, 0], ["F", "4e", 0, 0.1224, 0.25], ["F", "8f", 0.0297, 0.3057, 0.9587], ["F", "8f", 0.2399, 0.0445, 0.6351]], "relaxed_in": "r²SCAN+U (U = 2.3 eV on Co)", "before_relaxation": {"source": "a calculated one from the Materials Project", "space_group": "C2/c", "cell": {"a": 8.607, "b": 6.224, "c": 7.499, "beta": 116.1}, "sites": [["Zn", "4e", 0, 0.4706, 0.25], ["Co", "4a", 0, 0, 0], ["F", "4e", 0, 0.1259, 0.25], ["F", "8f", 0.0164, 0.3051, 0.954], ["F", "8f", 0.238, 0.0278, 0.6254]]}}, "values": {"formation_energy_eV_per_atom": -2.301, "energy_above_hull_meV_per_atom": 33, "band_gap_eV": 2.17, "gap_is_direct": false, "least_direct_gap_eV": 2.18, "density_g_per_cm3": 4.29, "volume_Å3_per_atom": 12.12, "magnetic_order": "antiferromagnetic", "kind_of_order_is_decided_in_this_method": true, "net_moment_μB_per_formula_unit": 0.0, "dimensions_of_bonding": 3, "is_polar": false, "nearest_neighbours_Å": {"Co–F": 1.84, "Zn–F": 1.97}, "neighbours": {"Zn": "7 F (5 at 1.97 to 2.12 and 2 at 2.47 Å) [distorted ZnF₇ pentagonal bipyramid]", "Co": "6 F (2 at 1.84, 2 at 1.93 and 2 at 1.98 Å) [CoF₆ octahedron, angles 80 to 100°]", "F1": "2 Co at 1.98 Å and 1 Zn at 2.12 Å", "F2": "1 Co at 1.93 Å and 2 Zn at 1.99 and 2.47 Å", "F3": "1 Co at 1.84 Å and 1 Zn at 1.97 Å (Co–F–Zn 167°)"}, "shortest_distances_of_other_pairs_Å": {"Zn–Co": 3.4, "Co–Co": 3.67, "Zn–Zn": 3.69}, "lowest_mixture_of_other_formulas": [{"formula": "CoF3", "space_group": "C2/c", "share_of_atoms": 0.571, "formation_energy_eV_per_atom": -2.131}, {"formula": "ZnF2", "space_group": "P4_2/mnm", "share_of_atoms": 0.429, "formation_energy_eV_per_atom": -2.605, "structure_is_from": "the Materials Project"}], "energy_above_that_mixture_meV_per_atom": 33}, "notes_on_the_results": {"notes": ["In a separate calculation of its elastic constants at 0 K, a strain lowered the structure's energy, so it came out mechanically unstable. These values are for it undistorted.", "Through its 7 F, Zn shares edges with 2 Zn and 2 Co, and corners with 4 Co. Through its 6 F, Co shares edges with 2 Zn, and corners with 4 Zn and 2 Co (Co–F–Co 136°).", "Another structure of this formula, one from the Materials Project in space group P-1, is level with the crystal, and has nearly the same volume.", "Occupations of the d shells' natural orbitals, out of 1 for each spin, with U = 2.3 eV on Co: Co, majority 1.00 × 2, 0.99 × 3 and minority 1.00, 0.30, 0.18, 0.13, 0.12.", "The electrons with a U may settle in several states, and this is the lowest that a search found in this cell."]}, "run_times": {"relaxation_and_ground_state": ["r²SCAN+U single point, 12 runs: from 7 s (14 atoms, 60 k-points, light settings) to 24 s (14 atoms, 60 k-points, spin-polarised) on 4 vCPUs (AMD EPYC), summing to 3.4 min.", "r²SCAN+U single point, 9 runs (spin-polarised): from 8 s (28 atoms, 30 k-points, light settings) to 23 s (28 atoms, 120 k-points) on 16 vCPUs (AMD EPYC), summing to 2.1 min.", "r²SCAN+U search for the lowest filling of the orbitals, 3 runs (spin-polarised, light settings): from 31 s to 51 s (both of those: 14 atoms, 16 k-points) on 4 vCPUs (AMD EPYC), summing to 1.9 min.", "r²SCAN+U relaxation, 3 runs (14 atoms): from 10 s (60 k-points, 7 steps) to 25 s (128 k-points, spin-polarised, 8 steps) on 16 vCPUs (AMD EPYC), summing to 48 s.", "r²SCAN+U single point with band energies, 3 runs (28 atoms, 120 k-points, spin-polarised): from 16 s (bands at 8 k-points) to 34 s (bands at 77 k-points) on 16 vCPUs (AMD EPYC), summing to 80 s.", "Together these used 90 vCPU-minutes."]}}